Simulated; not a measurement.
{"formula": "BaCaPtO3", "space_group": "C2/m", "property": "Bader charges", "method": {"name": "r²SCAN, with Bader's analysis of the density", "program": "our DFT code", "known_error": "In our tests on over 100 crystals, our DFT code's and VASP's mean charges of an element differed by 0.01 e in the median, and by about 0.3 e at most, in perchlorates, where our DFT code's match a calculation with all the electrons."}, "notes": ["Sites are numbered by element in the order of the structure's list, and are given only where an element's atoms differ by 0.05 e or more.", "A Bader charge is not an oxidation state: in a salt it's usually smaller, and in an alloy it also counts how the atoms share the space.", "Our own script averages the atoms' charges, and gives any maximum of the density on a bond between two like atoms of a non-metal or metalloid to those atoms.", "The values leave out spin–orbit coupling.", "The remaining notes are on the crystal's structure and ground state.", "In our tests on compounds of Rh, Ir, Pd, Pt or Au with oxygen or a halogen, the gap in r²SCAN was typically 30 to 50% narrower than HSE06's, which may itself be too wide."], "structure": {"cell": {"a": 13.227, "b": 3.959, "c": 7.354, "beta": 105.84}, "sites": [["Ba", "4i", 0.1439, 0, 0.076], ["Ca", "4i", 0.1497, 0, 0.5693], ["Pt", "4i", 0.4977, 0, 0.7336], ["O", "4i", -0.0006, 0, 0.3041], ["O", "4i", 0.335, 0, 0.6466], ["O", "4i", 0.3418, 0, 0.1931]], "relaxed_in": "r²SCAN", "starting_structure": "a calculated one from the Alexandria database"}, "values": {"mean_charges_e": {"Ba": 1.48, "Ca": 1.59, "Pt": 0.7, "O": -1.25}, "charges_of_unlike_sites_e": {"O1": -1.16, "O2": -1.31, "O3": -1.28}, "mean_basin_volumes_Å3": {"Ba": 22.6, "Ca": 12.0, "Pt": 17.9, "O": 13.4}}, "ground_state": {"method": "r²SCAN", "program": "our DFT code", "energy_above_hull_meV_per_atom": 59, "magnetic_order": "none"}, "run_times": {"this_property": ["Our DFT code, r²SCAN single point with Bader charges (12 atoms, 225 k-points): 23 s on 4 vCPUs (AMD EPYC)."]}}